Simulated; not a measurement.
{"formula": "C30H30Dy2N2O16", "space_group": "P-1", "property": "relaxed structure and formation energy", "method": {"name": "r²SCAN+rVV10", "program": "our DFT code", "known_error": "On molecular and organic crystals with hydrogen in our tests, none with a Hubbard U, it put 14 formation energies 0.1 eV per atom below their measured enthalpies, and made volumes 5% too small, on average. Its competing phases and elements may have used any of our builds. Put on one zero, their energies agreed within 0.13 meV per atom in nine of ten, but about one magnetic run in fifty ended in another state."}, "notes": ["The hull is built from a list of measured and predicted phases of these elements, in the same method. Most of those were relaxed by a learned potential and then loosely by DFT, which in a few left the potential's cell as it was.", "The formation energy leaves out zero-point energy, which matters with so much hydrogen.", "An organic compound can lie far above the hull and still keep, since its bonds change only over high barriers.", "The groups are judged by their atoms' distances, and leave out bonds to metals.", "A label such as H1 counts that element's sites, in the structure's order.", "Our list of phases has no other structure of this formula, so none was compared.", "Dy is calculated as trivalent, with its 4f electrons held in the core, so their moment and levels are left out. Its PAW file is pslibrary's, regenerated with an added f projector that was set by agreement with VASP.", "Holding 4f in the core leaves false steps in formation energy from one lanthanide to the next. In our tests against measurement, and relative to La₂O₃, the sesquioxides in plain r²SCAN are bound too weakly by 0.4 eV for each Pr, 0.25 for Nd and 0.1 for Sm, and too strongly by up to 0.1 for Tb to Er and 0.2 for Tm. Gd's and Lu's, with 4f in the valence, are 0.15 and 0.2 too weak on that scale. The steps are smaller in alloys. The energy above the hull mostly cancels these steps. A frozen 4f shell overstates the lanthanides' contraction. In our r²SCAN tests against measured cells, insulators' volumes were typically 2% too large with Pr or Nd and 1 to 2% too small with Dy to Tm, against 0.5% too large with Y, La or Lu.", "The gap in r²SCAN+rVV10 is usually too narrow, but the 4f levels that are left out, above all Pr's and Tb's, can really lie inside a wide gap, and make the real one narrower still."], "caution": "Some of these results are doubtful; see the notes after them.", "values": {"formation_energy_eV_per_atom": -0.663, "energy_above_hull_meV_per_atom": 147, "band_gap_eV": 3.49, "gap_is_direct": false, "least_direct_gap_eV": 3.5, "density_g_per_cm3": 2.13, "volume_Å3_per_atom": 9.73, "magnetic_order_without_4f_moments": "none", "covalent_groups_of_non_metals_per_formula_unit": {"C3H7NO": 2, "C8H4O4": 3, "H2O": 2}, "dimensions_of_bonding": 3, "is_polar": false, "nearest_neighbours_Å": {"H–O": 0.98, "H–C": 1.08, "C–O": 1.25, "N–C": 1.32, "C–C": 1.38, "Dy–O": 2.32}, "neighbours": {"N": "3 C (1 at 1.32, 1 at 1.45 and 1 at 1.46 Å)", "H1, H2, H3, H4, H5, H7, H8, H9, H11, H12, H13, H14 and H15": "1 C at 1.08 to 1.10 Å", "H6": "1 O at 0.98 Å, facing 1 O at 1.75 Å (O–H···O 174°)", "H10": "1 O at 0.99 Å, facing 1 O at 1.69 Å (O–H···O 167°)", "Dy": "9 O at 2.32 to 2.68 Å", "C1 and C9": "3 H at 1.09 Å and 1 N at 1.45 to 1.46 Å", "C2, C3, C5, C7, C13 and C15": "1 H at 1.08 Å and 2 C at 1.38 to 1.40 Å (C–C–C 119 to 121°)", "C4, C6 and C14": "3 C at 1.39 to 1.49 Å", "C8, C11 and C12": "2 O at 1.25 to 1.28 Å (121° apart) and 1 C at 1.48 to 1.49 Å", "C10": "1 H at 1.10 Å, 1 O at 1.25 Å and 1 N at 1.32 Å (O–C–N 123°)", "O1, O3, O4, O5, O6 and O7": "1 C at 1.25 to 1.28 Å and 1 Dy at 2.32 to 2.43 Å", "O2": "2 H at 0.98 and 0.99 Å (108° apart) and 1 Dy at 2.32 Å", "O8": "1 C at 1.27 Å and 2 Dy at 2.39 and 2.68 Å"}, "shortest_distances_of_other_pairs_Å": {"Dy–C": 2.75}, "lowest_mixture_of_other_formulas": [{"formula": "C", "share_of_atoms": 0.369}, {"formula": "H2O", "space_group": "R-3", "share_of_atoms": 0.263, "formation_energy_eV_per_atom": -1.067, "structure_is_from": "the Materials Project"}, {"formula": "Dy(OH)3", "space_group": "P6_3/m", "share_of_atoms": 0.175, "formation_energy_eV_per_atom": -2.175, "structure_is_from": "the Materials Project"}, {"formula": "(NH4)2CO3·H2O", "space_group": "Pnma", "share_of_atoms": 0.106, "formation_energy_eV_per_atom": -0.855, "structure_is_from": "OQMD"}, {"formula": "NH3·H2O", "space_group": "Pbca", "share_of_atoms": 0.087, "formation_energy_eV_per_atom": -0.675}], "energy_above_that_mixture_meV_per_atom": 147}, "structure": {"cell": {"a": 8.576, "b": 10.177, "c": 10.609, "alpha": 62.79, "beta": 70.95, "gamma": 81.84}, "sites": [["N", "2i", 0.1363, 0.2319, 0.2822], ["H", "2i", -0.0108, 0.8718, 0.4887], ["H", "2i", 0.0619, 0.6953, 0.5884], ["H", "2i", 0.0469, 0.3204, 0.8956], ["H", "2i", 0.0703, 0.1435, 0.1633], ["H", "2i", 0.104, 0.8497, 0.6101], ["H", "2i", 0.0784, 0.4093, 0.6112], ["H", "2i", 0.1376, 0.1514, 0.7324], ["H", "2i", 0.1943, 0.0261, 0.2768], ["H", "2i", 0.2391, 0.6355, 0.9697], ["H", "2i", 0.2315, 0.4137, 0.6631], ["H", "2i", 0.2916, 0.9533, 0.891], ["H", "2i", 0.2837, 0.1818, 0.1093], ["H", "2i", 0.3512, 0.3521, 0.1563], ["H", "2i", 0.4649, 0.7436, 0.6999], ["H", "2i", 0.5222, 0.9503, 0.7443], ["Dy", "2i", 0.3684, 0.564, 0.3437], ["C", "2i", 0.0139, 0.7981, 0.5938], ["C", "2i", 0.024, 0.3997, 0.9407], ["C", "2i", 0.078, 0.0848, 0.8494], ["C", "2i", 0.0866, 0.8891, 0.0874], ["C", "2i", 0.1339, 0.5777, 0.9824], ["C", "2i", 0.1578, 0.4764, 0.9233], ["C", "2i", 0.1638, 0.9748, 0.937], ["C", "2i", 0.1797, 0.7668, 0.1774], ["C", "2i", 0.173, 0.1404, 0.2038], ["C", "2i", 0.2419, 0.3326, 0.2525], ["C", "2i", 0.3267, 0.4474, 0.8441], ["C", "2i", 0.4386, 0.7635, 0.444], ["C", "2i", 0.4821, 0.8558, 0.6127], ["C", "2i", 0.4711, 0.8846, 0.4742], ["C", "2i", 0.512, 0.9707, 0.6378], ["O", "2i", 0.1091, 0.6866, 0.314], ["O", "2i", 0.1829, 0.4604, 0.5804], ["O", "2i", 0.2195, 0.4019, 0.3281], ["O", "2i", 0.3272, 0.7437, 0.1167], ["O", "2i", 0.3465, 0.3633, 0.7805], ["O", "2i", 0.3721, 0.7956, 0.3443], ["O", "2i", 0.449, 0.5072, 0.8388], ["O", "2i", 0.4767, 0.6306, 0.5182]], "relaxed_in": "r²SCAN+rVV10", "before_relaxation": {"source": "a measured one from the Crystallography Open Database", "space_group": "P-1", "cell": {"a": 8.522, "b": 10.154, "c": 11.067, "alpha": 64.73, "beta": 71.74, "gamma": 79.58}, "sites": [["N", "2i", 0.1481, 0.2324, 0.2789], ["H", "2i", 0.0034, 0.892, 0.5448], ["H", "2i", 0.0129, 0.7291, 0.5631], ["H", "2i", 0.0393, 0.3528, 0.8797], ["H", "2i", 0.0974, 0.1603, 0.1545], ["H", "2i", 0.0974, 0.7717, 0.6475], ["H", "2i", 0.1009, 0.4113, 0.6018], ["H", "2i", 0.1358, 0.1219, 0.7693], ["H", "2i", 0.1962, 0.044, 0.2556], ["H", "2i", 0.2203, 0.6174, 0.9829], ["H", "2i", 0.2262, 0.4506, 0.631], ["H", "2i", 0.274, 0.9398, 0.9169], ["H", "2i", 0.2872, 0.1741, 0.126], ["H", "2i", 0.3435, 0.3424, 0.1811], ["H", "2i", 0.435, 0.7786, 0.6849], ["H", "2i", 0.4908, 0.9717, 0.72], ["Dy", "2i", 0.3678, 0.5618, 0.3435], ["C", "2i", 0.0044, 0.7922, 0.6096], ["C", "2i", 0.0233, 0.4114, 0.9286], ["C", "2i", 0.0808, 0.0735, 0.862], ["C", "2i", 0.0826, 0.889, 0.0891], ["C", "2i", 0.1319, 0.5699, 0.9903], ["C", "2i", 0.1555, 0.4801, 0.9199], ["C", "2i", 0.1631, 0.9639, 0.9505], ["C", "2i", 0.1751, 0.769, 0.1802], ["C", "2i", 0.1854, 0.1453, 0.1968], ["C", "2i", 0.2486, 0.3281, 0.2545], ["C", "2i", 0.3248, 0.4581, 0.8339], ["C", "2i", 0.4363, 0.7598, 0.4511], ["C", "2i", 0.4618, 0.8673, 0.6105], ["C", "2i", 0.4697, 0.8838, 0.4783], ["C", "2i", 0.4938, 0.9831, 0.6314], ["O", "2i", 0.1032, 0.698, 0.3066], ["O", "2i", 0.1836, 0.4642, 0.5664], ["O", "2i", 0.2237, 0.4007, 0.3245], ["O", "2i", 0.324, 0.7381, 0.13], ["O", "2i", 0.3453, 0.3784, 0.767], ["O", "2i", 0.3712, 0.7888, 0.3561], ["O", "2i", 0.4438, 0.5182, 0.8291], ["O", "2i", 0.473, 0.6301, 0.5244]]}}, "measured": ["Measured at 298 K: a = 8.522 Å, b = 10.154 Å, c = 11.067 Å, α = 64.73°, β = 71.74° and γ = 79.58° (Inorganic Chemistry, 2010; COD 4317267). The relaxed volume is 5.2% smaller. In the measured cell, the relaxed fractional coordinates put every atom but H within 0.20 Å of its measured place, and every H within 0.78 Å. A measured place of H is often rough, above all where it was found with X-rays, which hardly see H and put it too near the atom that it is bonded to."], "notes_on_the_results": {"notes": ["DFT reaches this structure both by itself and after a learned potential has taken the relaxation's first steps. No distortion of lower symmetry was looked for, except any that an order of spins or orbitals brings, so the crystal may be unstable against one.", "Its volume ends 5% smaller than in the measured structure from which it began.", "Through its 9 O, Dy shares an edge with 1 Dy. That count leaves out N and C.", "The formation energy is relative to N₂ molecules, H₂ molecules, hcp Dy (taken without spin, though weak 5d moments would lower that metal by about 20 meV per atom in r²SCAN with 4f frozen), graphite and O₂ molecules.", "No moments survive from a start with parallel spins.", "The band gap is indirect, from the zone-boundary point k = (0, 0.5, 0) to the zone-boundary point k = (0.5, 0, 0.5). The least direct gap lies at the zone-boundary point k = (0.5, 0, 0.5). Here k is in the reciprocal axes of the conventional cell."]}, "run_times": {"relaxation_and_ground_state": ["The learned potential PET-OMat, first guess at the structure, which DFT may not use (80 atoms): 71 s on 4 vCPUs (AMD EPYC).", "Our DFT code, r²SCAN+rVV10 single point, 3 runs (80 atoms): from 13 s (12 k-points, spin-polarised) to 27 s (60 k-points) on 16 vCPUs (AMD EPYC), summing to 59 s.", "Our DFT code, r²SCAN+rVV10 relaxation, 4 runs (80 atoms): from 13 s (18 k-points, 2 steps) to 43 s (12 k-points, 13 steps) on 16 vCPUs (AMD EPYC), summing to 1.7 min.", "Our DFT code, r²SCAN+rVV10 single point with band energies, 2 runs (80 atoms, 18 k-points): 24 s (bands at 30 k-points) and 30 s (bands at 70 k-points) on 16 vCPUs (AMD EPYC).", "Together these used 62 vCPU-minutes."]}}